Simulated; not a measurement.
{"fragment": "Ni(iPr-amd)2", "formula": "NiC16H34N4", "abbreviations": {"iPr-amd": "N,N'-diisopropylacetamidinate, C8H17N2"}, "face": "NiSi(111)", "about": "Part of a network of reactions for the thermal atomic layer deposition of NiSi on itself. The slab was cut from the crystal at rev-vdW-DF2's lattice (a = 5.156, b = 3.364, c = 5.600 Å), and is 8.2 Å thick, with its lowest 57% of atoms held and Ni and Si outermost. In rev-vdW-DF2 it had the lowest surface energy, by only 1 to 3%, of 39 endings of 9 low-index faces that aren't polar, each in its smallest cell, at chemical potentials midway between those of the film's equilibria with its two neighbouring solids. In rev-vdW-DF2's tests of this slab with Cl, CO and an adatom, a finer k-mesh than the energies' moved an energy of adsorption by up to 0.01 eV (0.8%), a wider cell (where the site was the same) by 0.009 eV (0.7%), and more held layers by 0.03 eV (2.3%), where the percentages are of those energies' mean size.", "method": "Plane-wave PAW DFT. rev-vdW-DF2 made the structures and vibrations, from starts that learned potentials proposed, and r²SCAN+rVV10, optB88-vdW and RPBE are single points on those structures. optB88-vdW is close kin to rev-vdW-DF2, so their agreement shows little, and RPBE has no dispersion, so it binds large fragments too weakly. A star marks what is adsorbed. Each fragment is alone in its cell on a clean face, where a film that grows is crowded and rough. Energies are electronic, with no zero-point energy unless they say so. The slab is Ni56Si64, with its lowest 68 atoms held, in a cell of 1.54 nm² by 27.5 Å, with a dipole correction. Its k-mesh is 2×2 shifted for structures and 3×3 shifted for energies, which are extrapolated from a Gaussian smearing of 0.2 eV. Each energy had a search for lower electronic states. rev-vdW-DF2's also tested for a magnet, and the other methods have spin only where it found one. Free molecules and solids were relaxed in rev-vdW-DF2 too, in cells and meshes of their own, and each method has one cutoff for them and the slab. Atoms count as bonded within 1.22 times the sum of their covalent radii plus 0.1 Å, and hollows of different stacking aren't told apart. Wavenumbers are with the slab held still, so by the reduced mass the stretch of a bond to one of its atoms is too low, by up to about half where that atom is much the lighter.", "search": "The learned potential PET-MAD relaxed 112 starts, which were made by bringing the free molecule down onto the face, and as that could put its centre on the slab, 72 more that were docked. It then tried 96 changes to the lowest. Another learned potential relaxed 144 more starts. DFT relaxed 4 of the proposed structures.", "known_errors": ["Against 9 binding energies of H, O and small molecules on Ru, Rh and Ir, derived from measurements, the mean absolute error was 0.33 eV (29% of the mean size) in rev-vdW-DF2, 0.49 (43%) in r²SCAN+rVV10, 0.33 (29%) in optB88-vdW and 0.29 (25%) in RPBE. In rev-vdW-DF2, all of them were too strong. RPBE's error is mostly that of NH₃ and two alkanes, which it binds too weakly or not at all. In rev-vdW-DF2, 7 differences between them of over 0.2 eV (0.61 on average) were 25% off, and 100% had the right sign. So rev-vdW-DF2 missed our pass mark (0.2 eV and 25%, with differences under 50% off and 85% right in sign). Trends between faces are barely tested. No measured case had a halogen, a precursor or a large ligand, or was on Mo or a compound.", "In all 26 whole reactions that were checked against tabulated enthalpies (of metal halides, carbonyls and RuO₄), all four methods put the way from the gaseous precursor to the film too far uphill, by a mean 1.6 to 1.9 eV a molecule (47% to 57% of the mean size). Their spread doesn't show this error, and how it's shared among the steps is unknown.", "A random 75 early fragments were searched again, about three times as hard and from another seed. In rev-vdW-DF2 that found a state over 0.1 eV lower (3% of a mean formation energy) in 6 of them, by at most 0.8 eV. The larger ones among them had had about 50 to 65 starts on PET-MAD, where later ones have 112."], "adsorption_energy_eV": {"reaction": "Ni(iPr-amd)2(g) → Ni(iPr-amd)2*", "rev-vdW-DF2": -3.56, "r²SCAN+rVV10": -3.88, "optB88-vdW": -3.8, "RPBE": -0.1, "range": "3.78 eV, 133% of their mean size (0.32 eV without RPBE)", "signs": "agree"}, "formation_energy_eV": {"reaction": "Ni(solid) + 16 CH4(g) + 4 NH3(g) → Ni(iPr-amd)2* + 21 H2(g)", "rev-vdW-DF2": 11.43, "r²SCAN+rVV10": 12.96, "optB88-vdW": 10.87, "RPBE": 18.43, "range": "7.56 eV, 56% of their mean size (2.09 eV without RPBE)", "signs": "agree"}, "desorption": {"about": "Whole, by detailed balance with an ideal gas, assuming that every collision sticks with no barrier, on 15 sites a nm². It may react sooner. The adsorbate's atoms vibrate harmonically on a rigid slab, with imaginary modes and those under 50 cm⁻¹ raised to that, which understates the entropy of what is loosely bound.", "°C": [200, 300, 400], "rev-vdW-DF2_zero_point_change_on_adsorbing_eV": 0.01, "free_energy_of_adsorption_at_10_Pa_eV": {"rev-vdW-DF2": [-1.82, -1.45, -1.09], "r²SCAN+rVV10": [-2.13, -1.77, -1.41], "optB88-vdW": [-2.05, -1.69, -1.33]}, "log10_rate_constant_per_s": {"rev-vdW-DF2": [-15.7, -9.2, -4.6], "r²SCAN+rVV10": [-19.1, -12.0, -7.0], "optB88-vdW": [-18.2, -11.2, -6.4], "range": [3.4, 2.8, 2.4]}, "unbound_at_this_structure_or_too_weakly_bound_for_a_rate_in": ["RPBE"]}, "in_rev-vdW-DF2": {"bonded": "Ni to 2 Ni and 3 Si; N to 1 Si (×2)", "bonds_to_the_slab_Å": {"Ni1–Si(s)": [2.21, 2.26, 2.41], "Ni1–Ni(s)": [2.68, 2.77], "N7–Si(s)": [1.82], "N45–Si(s)": [1.85]}, "own_bonds_Å": {"C2–C6": 1.5, "Ni1–N7": 2.28, "C6–N7": 1.42, "N7–C8": 1.5, "C8–C10": 1.53, "C8–C14": 1.53, "Ni1–N18": 2.13, "C6–N18": 1.29, "N18–C19": 1.49, "C19–C21": 1.53, "C19–C25": 1.54, "C29–C33": 1.51, "C33–N34": 1.29, "N34–C35": 1.48, "C35–C37": 1.53, "C35–C41": 1.54, "Ni1–N45": 2.29, "C33–N45": 1.43, "N45–C46": 1.5, "C46–C48": 1.53, "C46–C52": 1.54}, "bader_charge_e": -1.38, "bader_charges_e": {"Ni1": 0.02, "C2": -0.0, "C6": 0.98, "N7": -1.36, "C8": 0.32, "C10": 0.0, "C14": 0.02, "N18": -1.11, "C19": 0.32, "C21": 0.01, "C25": 0.03, "C29": 0.0, "C33": 0.97, "N34": -1.09, "C35": 0.34, "C37": 0.02, "C41": 0.03, "N45": -1.32, "C46": 0.32, "C48": 0.02, "C52": 0.01}, "work_function_eV": {"clean": 4.92, "with_it": 3.57}, "d_band_centre_of_the_bonded_atoms_when_clean_eV": -2.11, "largest_move_of_a_slab_atom_Å": 0.67, "wavenumbers_cm-1": "42 51 56 64 74 79 85 96 107 122 127 130 133 144 148 155 163 168 177 182 188 191 202 212 213 229 239 242 246 249 258 269 271 279 289 293 299 318 331 379 389 403 406 414 423 449 453 483 490 544 553 573 577 668 670 783 794 795 810 855 868 892 894 899 901 910 911 918 922 928 932 956 960 997 998 1015 1016 1084 1088 1096 1100 1102 1104 1119 1120 1138 1144 1150 1154 1184 1211 1261 1266 1279 1297 1314 1315 1337 1338 1342 1344 1347 1348 1351 1353 1358 1362 1365 1367 1404 1409 1411 1414 1418 1422 1424 1425 1431 1433 1435 1440 1442 1443 1445 1448 1451 1453 1457 1460 1574 1583 2849 2866 2916 2929 2929 2930 2938 2939 2940 2943 2949 2950 2950 2962 2976 2989 2993 2995 2999 3000 3001 3002 3006 3008 3010 3011 3017 3018 3024 3026 3033 3040 3044 3050", "poses_and_their_eV_above_it_on_the_structures_mesh": [["Ni to 2 Ni and 3 Si; N to 1 Si (×2)", 0.0], ["Ni to 2 Ni and 2 Si; N to 1 Si (×2)", 0.41], ["Ni to 1 Ni and 1 Si; N to 1 Si (×2)", 0.59], ["Ni to 1 Ni and 1 Si; N to 1 Si (×2)", 0.85]], "structure_Å": "Ni1 0.00 0.00 1.15; C2 2.83 2.37 2.82; H3 2.47 3.41 2.77; H4 3.69 2.26 2.13; H5 3.21 2.18 3.84; C6 1.77 1.39 2.44; N7 2.15 0.14 1.89; C8 2.85 -0.80 2.83; H9 2.73 -1.78 2.35; C10 4.35 -0.52 3.01; H11 4.81 -1.39 3.50; H12 4.85 -0.37 2.04; H13 4.54 0.36 3.64; C14 2.14 -0.83 4.18; H15 1.07 -1.07 4.06; H16 2.60 -1.61 4.82; H17 2.24 0.12 4.72; N18 0.48 1.56 2.52; C19 -0.07 2.80 3.10; H20 0.33 3.65 2.52; C21 -1.60 2.85 3.01; H22 -1.96 2.57 2.01; H23 -2.06 2.20 3.76; H24 -1.94 3.88 3.19; C25 0.32 2.95 4.58; H26 -0.03 2.07 5.15; H27 1.39 3.06 4.75; H28 -0.18 3.83 5.00; C29 -2.17 -3.59 3.12; H30 -1.81 -4.63 3.10; H31 -2.49 -3.37 4.15; H32 -3.05 -3.53 2.47; C33 -1.09 -2.65 2.64; N34 0.17 -2.90 2.65; C35 0.65 -4.18 3.20; H36 0.09 -5.02 2.74; C37 2.13 -4.38 2.87; H38 2.32 -4.23 1.79; H39 2.44 -5.40 3.13; H40 2.77 -3.68 3.43; C41 0.47 -4.24 4.73; H42 1.00 -3.40 5.20; H43 -0.58 -4.20 5.04; H44 0.91 -5.18 5.11; N45 -1.54 -1.43 2.04; C46 -2.54 -0.61 2.81; H47 -2.53 0.35 2.27; C48 -2.04 -0.38 4.23; H49 -2.01 -1.32 4.81; H50 -1.03 0.05 4.23; H51 -2.71 0.31 4.76; C52 -4.00 -1.10 2.81; H53 -4.19 -1.89 3.54; H54 -4.31 -1.45 1.81; H55 -4.65 -0.24 3.06; Ni(s) 0.52 0.11 -1.57; Si(s) -0.67 1.61 -0.29; Si(s) -1.42 -1.41 0.20; Ni(s) 0.79 -2.19 -0.18; Si(s) 2.17 -0.17 0.09"}, "run_times": ["a search for a fragment's poses with the learned potential PET-MAD (175 atoms): 8,866 s on 16 vCPUs (Intel Xeon).", "relaxations with a learned potential, and not DFT (175 atoms): 102 s on one shared H100.", "rev-vdW-DF2 relaxation of a slab, 5 runs (120 to 175 atoms): 55 to 5,819 s each on 16 vCPUs (AMD EPYC, Intel Xeon).", "rev-vdW-DF2 single point on a slab, with a search for lower electronic states, 3 runs (120 to 175 atoms): 36 to 579 s each on 16 vCPUs (AMD EPYC).", "r²SCAN+rVV10 single point on a slab, with a search for lower electronic states, 2 runs (120 to 175 atoms): 214 to 505 s each on 16 vCPUs (AMD EPYC, Intel Xeon).", "optB88-vdW single point on a slab, with a search for lower electronic states, 2 runs (120 to 175 atoms): 69 to 96 s each on 16 vCPUs (AMD EPYC).", "RPBE single point on a slab, with a search for lower electronic states, 2 runs (120 to 175 atoms): 54 to 259 s each on 16 vCPUs (AMD EPYC, Intel Xeon).", "rev-vdW-DF2 force constants of an adsorbate by finite differences in the DFT code, 10 runs (175 atoms): 881 to 3,600 s each on 16 vCPUs (AMD EPYC, Intel Xeon)."]}